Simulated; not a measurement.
{"formula": "Pd4Pt4Te", "space_group": "I4/mmm", "property": "optical response and colour of a metal", "method": {"name": "r²SCAN", "program": "dft", "known_error": "In our tests on 21 metals, its reflectance near 633 nm missed the measured one by 4 percentage points in the median, but by 19 to 28 in copper, TiN and AuAl₂, and in an earlier test by 38 in VN."}, "notes": ["The spectrum is that of independent particles, without local fields or spin–orbit coupling. The free electrons' damping isn't calculated, but taken as 0.1 eV. The transitions between bands are smeared by 0.1 eV, and their lifetimes, which would smooth peaks and dips, are left out.", "A reflectance is a flat surface's at normal incidence, and the colour is that of its mirror reflection in daylight. They and ε are means over polarisations. The film is free-standing and has that mean ε, and the sunlight is AM1.5G. The sphere is far smaller than the wavelength, and a value for a range is a mean over photon energy.", "The lowest plasmon is taken as the first energy at which ε₁ rises through zero with an ε₂ under 2, or under 5 if that zero is sharp. The strongest peak of energy loss can lie far higher. Over 8 eV ε₁ often grazes zero, so the plasmon can be many eV wide, and another zero could have counted. Its energy hasn't been tested against measurement."], "structure": {"cell": {"a": 8.432, "c": 3.975}, "sites": [["Pd", "8h", 0.3325, 0.3325, 0], ["Pt", "8i", 0.3353, 0, 0], ["Te", "2a", 0, 0, 0]], "relaxed_in": "r²SCAN", "starting_structure": "a calculated one from the Alexandria database"}, "values": {"unscreened_plasma_energy_of_free_electrons_eV": 4.52, "least_unscreened_plasma_energy_over_polarisations_eV": 4.2, "polarisation_of_plasmon_and_onset": "along c", "lowest_plasmon_eV": 20.35, "interband_onset_eV": null, "reflectance_percent": {"450 nm": 64, "550 nm": 69, "633 nm": 73, "650 nm": 73}, "permittivity_at_633_nm": {"ε1": -19, "ε2": 25}, "interband_ε2": {"0.5 eV": 121, "0.75 eV": 104, "1 eV": 73, "1.25 eV": 54, "1.5 eV": 41, "2 eV": 24, "3 eV": 12, "5 eV": 5.1}, "plasmonic_quality_−ε1/ε2_at_633_nm": 0.73, "colour_CIELAB": {"L*": 87, "a*": 1, "b*": 5, "C*": 5}, "sunlight_absorbed_by_an_opaque_piece_percent": 28, "daylight_through_a_10_nm_film_percent": 19, "width_of_hyperbolic_range_eV": 0.0, "absorption_of_a_small_sphere_in_water_um2_per_um3": {"400 to 700 nm": 14, "700 to 1350 nm": 2.6}, "mean_interband_ε2_from_800_to_2500_nm": 77}, "ground_state": {"method": "r²SCAN", "program": "dft", "energy_above_hull_meV_per_atom": 48, "magnetic_order": "none"}, "notes_on_the_results": {"notes": ["The free electrons' plasma energy is 4.52 eV (4.2 across c and 5.1 along c). The plasmon is given for light polarised along c, where the crystal conducts best. That polarisation's ε₁ first rises through zero at 5.72 eV, but with an ε₂ of 4.7 that is too damped to count as a plasmon. With such a loss a zero counts only if its width is under a fifth of its energy, and this one's width is 5.36 eV. The lowest zero that is sharp, or has little loss, is the plasmon at 20.35 eV.", "For light polarised along c, the ε₂ of the transitions between bands is already over 1 at 0.3 eV, the lowest energy that is looked at, so no onset is given. A clear window, in which it stays under 1 just above the plasmon, is looked for only where the plasmon lies under 5 eV.", "The absorption of a small sphere of it in water has no strong, clear peak between 0.5 and 5 eV, but rises to 88 μm² per μm³ by 5 eV. The sphere's plasmon needs ε₁ near −3.5 and a small ε₂.", "From 5.89 eV to 6.64 eV, ε₁ is negative for one polarisation and positive for another, and that is the widest of several such stretches. But to count as hyperbolic it has to be larger in size than ε₂ in both, and no such range is 0.05 eV wide. Within that stretch it comes nearest at 6.52 eV, where ε is −0.28 + 4.8i across c and 0.68 + 5.8i along c."]}, "run_times": {"this_property": ["r²SCAN single point with independent-particle optics (9 atoms, 375 k-points, 165 bands, k·p interpolation between the k-points): 96 s on 4 vCPUs (AMD EPYC)."]}}